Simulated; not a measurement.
{"formula": "Sc3Cu2Au", "space_group": "P4/mmm", "property": "plasma frequency and Fermi velocity", "method": {"name": "r²SCAN", "program": "The DFT code and BoltzTraP2 26.3.1", "known_error": "In our tests on 28 metals, its plasma frequencies missed the measured ones by 13% in the median and were mostly too high, most of all in the magnets Fe and FeSn, at 1.7 and 2.6 times the measured."}, "notes": ["BoltzTraP2 interpolated the bands from 192 irreducible k-points. The sums over the Fermi surface are at 300 K, without spin–orbit coupling. The plasma frequency is Drude's, unscreened. All electrons are taken to have one mean free path λ, which isn't calculated. Correlations that make electrons heavier are left out."], "values": {"plasma_frequency_eV": 5.08, "rms_fermi_velocity_1e5_m_per_s": 5.34, "resistivity_times_mean_free_path_1e-16_ohm_m2": 10.7, "lowest_plasma_frequency_eV": 4.48, "highest_plasma_frequency_eV": 5.36, "resistivity_times_mean_free_path_along_best_axis_1e-16_ohm_m2": 9.25, "resistivity_times_mean_free_path_along_worst_axis_1e-16_ohm_m2": 15.8}, "structure": {"cell": {"a": 3.295, "c": 9.822}, "sites": [["Sc", "1a", 0, 0, 0], ["Sc", "2g", 0, 0, 0.3229], ["Cu", "2h", 0.5, 0.5, 0.161], ["Au", "1d", 0.5, 0.5, 0.5]], "relaxed_in": "r²SCAN", "starting_structure": "a calculated one from the Alexandria database"}, "ground_state": {"method": "r²SCAN", "program": "dft", "energy_above_hull_meV_per_atom": 15, "magnetic_order": "none"}, "notes_on_the_results": {"notes": ["The plasma frequency is 5.36 eV in the ab plane and 4.48 along c, with a root mean square of 5.08. On their own k-mesh, these sums have 0.62 states per eV and atom at the Fermi level.", "The resistivity times λ is 9.25 × 10⁻¹⁶ Ω m² in the ab plane and 15.8 along c, with a harmonic mean of 10.7."]}, "run_times": {"this_property": ["r²SCAN single point with band energies, 3 runs (6 atoms, 392 k-points): from 12 s (bands at 84 k-points) to 25 s (bands at 320 k-points) on 4 vCPUs (AMD EPYC), summing to 51 s.", "BoltzTraP2, band interpolation and Boltzmann transport, 2 runs (6 atoms, 6 bands): 11 s (192 irreducible k-points) and 12 s (84 irreducible k-points) on 4 vCPUs (AMD EPYC).", "Together these used 4.9 vCPU-minutes."]}}